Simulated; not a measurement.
{"fragment": "Co(CH2CHCH2)(CO)3", "formula": "CoC6H5O3", "covered_by": "CH2CHCH2*, 9 in the cell, or 6.1 a nm²", "face": "CoSi₂(111)", "about": "Part of a network of reactions for the thermal atomic layer deposition of CoSi2 on itself. The slab was cut from the crystal at rev-vdW-DF2's lattice (a = 5.349 Å), and is 10.7 Å thick, with its lowest 50% of atoms held and Si outermost. In rev-vdW-DF2 it had the lowest surface energy of 18 endings of 9 low-index faces that aren't polar, each in its smallest cell, at chemical potentials midway between those of the film's equilibria with its two neighbouring solids. In rev-vdW-DF2's tests of this slab with Cl, CO and an adatom, a finer k-mesh than the energies' moved an energy of adsorption by up to 0.02 eV (1.6%), a wider cell (where the site was the same) by 0.01 eV (1.2%), and more held layers by 0.09 eV (7.5%), where the percentages are of those energies' mean size.", "method": "Plane-wave PAW DFT in our DFT code. rev-vdW-DF2 made the structures and vibrations, from starts that learned potentials proposed, and r²SCAN+rVV10, optB88-vdW and RPBE are single points on those structures. optB88-vdW is close kin to rev-vdW-DF2, so their agreement shows little. RPBE has no dispersion, so it binds large fragments too weakly, to the slab and to each other. A star marks what is adsorbed. Energies are electronic, with no zero-point energy unless they say so. PET-MAD ran with D3 dispersion. The slab is Co48Si96, with its lowest 72 atoms held, in a cell of 1.49 nm² by 32.5 Å, with a dipole correction. Its k-mesh is 2×2 shifted for structures and 3×3 shifted for energies, which are extrapolated from a Gaussian smearing of 0.2 eV. Each energy had a search for lower electronic states. rev-vdW-DF2's also tested for a magnet, and the other methods have spin only where it found one. In a bond or a structure the slab's atoms are marked (s) and the layer's (l), and z is from the slab's highest atom under the layer alone. Atoms count as bonded within 1.22 times the sum of their covalent radii plus 0.1 Å, and hollows of different stacking aren't told apart. Wavenumbers are with the slab held still, so by the reduced mass the stretch of a bond to one of its atoms is too low, by up to about half where that atom is much the lighter. The layer is held still too, so the stretch of a heavy atom's bond to one of its light atoms can be several times too low. The layer's copies are spectators, and whatever the equation names is added to them. Every structure has that same count, which stay whole on the slab but are arranged anew, and its energy is taken against the layer alone, as its own search arranged it, which needn't be the lowest way. What is added can squeeze the spectators into the rest of a small cell, which can cost more than on a wide face at this coverage. Only a metal atom that is added, bare or in a complex, may bond to spectators, and not if one of its ligands is their like. Any other bond to one counts as another species, and so as another step. Whether such a layer would form, or last at a process's temperature, isn't tested here.", "the_layer_alone_in_rev-vdW-DF2": {"copies_by_their_bonds": {"C to 1 Si": 6, "C to 1 Co; C to 1 Si (×2)": 3}, "it_rebuilds_the_face": "It moves atoms of the slab by up to about 0.9 Å."}, "known_errors": ["Against 9 binding energies of H, O and small molecules on Ru, Rh and Ir, derived from measurements, the mean absolute error was 0.33 eV (29% of the mean size) in rev-vdW-DF2, 0.49 (43%) in r²SCAN+rVV10, 0.33 (29%) in optB88-vdW and 0.29 (25%) in RPBE. In rev-vdW-DF2, all of them were too strong. RPBE's error is mostly that of NH₃ and two alkanes, which it binds too weakly or not at all. In rev-vdW-DF2, 7 differences between them of over 0.2 eV (0.61 on average) were 25% off, and 100% had the right sign. So rev-vdW-DF2 missed our pass mark (0.2 eV and 25%, with differences under 50% off and 85% right in sign). Trends between faces are barely tested. No measured case had a halogen, a precursor or a large ligand, or was on Mo or a compound.", "In all 26 whole reactions that were checked against tabulated enthalpies (of metal halides, carbonyls and RuO₄), all four methods put the way from the gaseous precursor to the film too far uphill, by a mean 1.6 to 1.9 eV a molecule (47% to 57% of the mean size). Their spread doesn't show this error, and how it's shared among the steps is unknown.", "That check is of clean faces. Among spectators only two values were checked, water's binding among O on Ru and CO's barrier to burning among O on Rh (with 0.44 of a layer, against the measured 0.5), and the mean absolute error was 0.18 eV (20% of the mean size) in rev-vdW-DF2, 0.33 (37%) in r²SCAN+rVV10, 0.18 (21%) in optB88-vdW and 0.27 (30%) in RPBE. These are too few for a pass.", "A lower arrangement may exist. A fragment that is no step's reactant has seldom had such a start.", "Of 161 random states and tops on covered faces, a search twice as long from another seed found one lower by over 0.1 eV for 29 (18%), by 1.12 eV at most, and only a higher one for 25. It found one for 1 of the 2 that had none.", "In 14 random cases with no spin in the narrower cells, VASP's r²SCAN+rVV10 gave the saddles' heights over their two ends within 0.008 eV of this program's on average (1.0% of their mean size), and 0.04 eV at worst."], "search": "The learned potential PET-MAD relaxed 112 starts, and then 96 changes to the lowest. The starts brought the free molecule down onto the layer or into a hole in it, or took its poses from the clean face, so a lower form may lie behind a barrier. Some were set aside, as two spectators came within bonding distance (21 starts); a spectator broke up (4 starts); one of the slab's atoms left its site (2 starts); a spectator rose out of contact with the slab (2 starts); it bonded to a spectator (1 start). Another learned potential relaxed the lowest again. DFT relaxed 4 of the proposed structures.", "reaction": "Co(CH2CHCH2)(CO)3(g) → Co(CH2CHCH2)(CO)3*", "its_energy_eV": {"covered": {"rev-vdW-DF2": -0.51, "r²SCAN+rVV10": -0.71, "optB88-vdW": -0.66, "RPBE": 0.56, "range": "1.27 eV, 208% of their mean size (0.20 eV without RPBE)", "signs": "differ, but only by RPBE's"}, "clean": {"rev-vdW-DF2": -0.56, "r²SCAN+rVV10": -0.62, "optB88-vdW": -0.69, "RPBE": 0.29}}, "rise_from_the_clean_face_eV": {"rev-vdW-DF2": 0.05, "r²SCAN+rVV10": -0.09, "optB88-vdW": 0.03, "RPBE": 0.27, "range": "0.36 eV, 327% of their mean size (0.14 eV without RPBE)", "signs": "differ"}, "in_rev-vdW-DF2": {"bonded": "it lies clear of the slab", "bonded_on_the_clean_face": "no bond to the slab", "bonds_to_the_slab_Å": "none, and the nearest contact is 4.43 Å", "own_bonds_Å": {"Co1–C2": 2.11, "Co1–C5": 2.01, "C2–C5": 1.42, "Co1–C7": 2.1, "C5–C7": 1.42, "Co1–C10": 1.8, "C10–O11": 1.15, "Co1–C12": 1.76, "C12–O13": 1.16, "Co1–C14": 1.76, "C14–O15": 1.16}, "bader_charge_e": -0.03, "bader_charges_e": {"Co1": 0.65, "C2": -0.11, "C5": -0.07, "C7": -0.11, "C10": 0.93, "O11": -1.13, "C12": 0.93, "O13": -1.13, "C14": 0.93, "O15": -1.13}, "work_function_eV": {"the_layer_alone": 4.09, "with_it": 4.49}, "wavenumbers_cm-1": "21 29 33 38 45 49 72 83 96 104 124 126 340 365 370 380 423 461 476 489 504 538 543 577 602 779 784 903 909 935 948 1011 1175 1215 1375 1462 1476 1975 1991 2041 3045 3049 3086 3131 3133", "to_the_nearest_spectators_Å": ["H9–H(l) 2.29", "H6–H(l) 2.54", "O13–H(l) 2.64"], "structure_Å": "Co1 0.00 0.00 6.32; C2 0.17 -2.08 6.05; H3 -0.45 -2.55 6.81; H4 1.17 -2.50 5.94; C5 -0.43 -1.41 4.96; H6 0.11 -1.27 4.02; C7 -1.64 -0.73 5.24; H8 -2.34 -1.15 5.97; H9 -2.10 -0.09 4.49; C10 -0.72 0.01 7.97; O11 -1.17 0.06 9.03; C12 1.75 0.12 6.53; O13 2.89 0.18 6.71; C14 -0.30 1.59 5.63; O15 -0.55 2.63 5.18; H(l) -1.03 0.05 2.46; H(l) -0.80 -2.38 1.93; H(l) 2.91 2.30 5.13"}, "doubts": ["Some of these results are doubtful; see the notes after them."], "notes_on_the_results": {"doubts": ["Co(CH2CHCH2)(CO)3*, with the layer, moves an atom of the slab by about 0.91 Å, so it doesn't simply lie on the face as that was cut."]}, "run_times": ["a search for a fragment's layers with the learned potential PET-MAD (256 atoms): 11,998 s on 16 vCPUs (Intel Xeon).", "anneals by molecular dynamics, and relaxations with a learned potential, and not DFT (216 atoms): 170 s on one shared H100.", "relaxations with a learned potential, and not DFT, 2 runs (216 to 231 atoms): 2 to 4 s each on one shared H100.", "rev-vdW-DF2 relaxation of a slab in our DFT code, 4 runs (216 atoms): 300 to 627 s each on 16 vCPUs (AMD EPYC, Intel Xeon).", "rev-vdW-DF2 single point on a slab in our DFT code, with a search for lower electronic states, 3 runs (216 to 231 atoms): 472 to 610 s each on 32 vCPUs (AMD EPYC, Intel Xeon).", "a search for a fragment's poses with the learned potential PET-MAD (159 atoms): 2,189 s on 16 vCPUs (AMD EPYC).", "a search for a fragment's poses among spectators with the learned potential PET-MAD (231 atoms): 2,801 s on 16 vCPUs (Intel Xeon).", "rev-vdW-DF2 relaxation of a slab in our DFT code, 4 runs (231 atoms): 286 to 695 s each on 32 vCPUs (AMD EPYC, Intel Xeon).", "r²SCAN+rVV10 single point on a slab in our DFT code, with a search for lower electronic states, 2 runs (216 to 231 atoms): 253 to 297 s each on 32 vCPUs (AMD EPYC).", "optB88-vdW single point on a slab in our DFT code, with a search for lower electronic states, 2 runs (216 to 231 atoms): 93 to 105 s each on 32 vCPUs (AMD EPYC, Intel Xeon).", "RPBE single point on a slab in our DFT code, with a search for lower electronic states, 2 runs (216 to 231 atoms): 67 to 103 s each on 32 vCPUs (AMD EPYC).", "rev-vdW-DF2 single point on a slab in our DFT code, with a search for lower electronic states (216 atoms): 184 s on 16 vCPUs (Intel Xeon).", "rev-vdW-DF2 force constants of an adsorbate by finite differences in our DFT code, 3 runs (231 atoms): 1,633 to 3,553 s each on 16 vCPUs (AMD EPYC, Intel Xeon)."]}